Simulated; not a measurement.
{"formula": "C12H10Cl2N4Zn", "space_group": "C2/c", "property": "relaxed structure and formation energy", "method": {"name": "r²SCAN+rVV10", "program": "dft", "known_error": "On molecular and organic crystals with hydrogen in our tests, none with a Hubbard U, it put 14 formation energies 0.1 eV per atom below their measured enthalpies, and made volumes 5% too small, on average. Its competing phases and elements may have used one too. Put on one zero, their energies agreed within 0.13 meV per atom in nine of ten, but about one magnetic run in fifty ended in another state."}, "notes": ["The hull is built from a list of measured and predicted phases of these elements, in the same method. Most of those were relaxed by a learned potential and then loosely by DFT, which in a few left the potential's cell as it was.", "The formation energy leaves out zero-point energy, which matters with so much hydrogen.", "An organic compound can lie far above the hull and still keep, since its bonds change only over high barriers.", "The groups are judged by their atoms' distances, and leave out bonds to metals.", "A label such as C1 counts that element's sites, in the structure's order.", "The formation energy is relative to hcp Zn, graphite, N₂ molecules, H₂ molecules and Cl₂ molecules.", "Our list of phases has no other structure of this formula, so none was compared.", "The gap in r²SCAN+rVV10 is typically 20 to 30% too narrow, by our tests."], "structure": {"cell": {"a": 12.773, "b": 6.321, "c": 16.175, "beta": 91.95}, "sites": [["Zn", "4e", 0, 0.0294, 0.25], ["C", "8f", 0.01, 0.1688, 0.4242], ["C", "8f", 0.0619, 0.2962, 0.4795], ["C", "8f", 0.1143, 0.3638, 0.3533], ["C", "8f", 0.1915, 0.4143, 0.9666], ["C", "8f", 0.2121, 0.2383, 0.9182], ["C", "8f", 0.2291, 0.4267, 0.0482], ["N", "8f", 0.0439, 0.2109, 0.3461], ["N", "8f", 0.1277, 0.4203, 0.4338], ["H", "8f", 0.0503, 0.0536, 0.0661], ["H", "8f", 0.0579, 0.3124, 0.5456], ["H", "8f", 0.1573, 0.4332, 0.3039], ["H", "8f", 0.1815, 0.2272, 0.8549], ["H", "8f", 0.2135, 0.4356, 0.5858], ["Cl", "8f", 0.1281, 0.1754, 0.7006]], "relaxed_in": "r²SCAN+rVV10", "before_relaxation": {"source": "a measured one from the Crystallography Open Database", "space_group": "C2/c", "cell": {"a": 13.196, "b": 6.378, "c": 16.431, "beta": 93.75}, "sites": [["Zn", "4e", 0, 0.0248, 0.25], ["C", "8f", 0.015, 0.1701, 0.4229], ["C", "8f", 0.065, 0.2972, 0.4775], ["C", "8f", 0.1155, 0.3581, 0.3546], ["C", "8f", 0.1922, 0.4137, 0.9668], ["C", "8f", 0.2151, 0.2445, 0.9184], ["C", "8f", 0.2272, 0.4193, 0.0487], ["N", "8f", 0.0477, 0.2067, 0.346], ["N", "8f", 0.1292, 0.4188, 0.4339], ["H", "8f", 0.0341, 0.0726, 0.0648], ["H", "8f", 0.0578, 0.3022, 0.5333], ["H", "8f", 0.1494, 0.4158, 0.3122], ["H", "8f", 0.1916, 0.2412, 0.8638], ["H", "8f", 0.2118, 0.467, 0.5811], ["Cl", "8f", 0.1243, 0.1753, 0.7014]]}}, "values": {"formation_energy_eV_per_atom": -0.154, "energy_above_hull_meV_per_atom": 210, "cohesive_energy_eV_per_atom": 4.96, "band_gap_eV": 3.63, "gap_is_direct": false, "least_direct_gap_eV": 3.7, "density_g_per_cm3": 1.76, "volume_Å3_per_atom": 11.25, "magnetic_order": "none", "covalent_groups_of_non_metals_per_formula_unit": {"C12H10N4": 1}, "dimensions_of_bonding": 1, "is_polar": false, "nearest_neighbours_Å": {"C–H": 1.08, "C–N": 1.32, "C–C": 1.36, "Zn–N": 2.0, "Zn–Cl": 2.25}, "neighbours": {"Zn": "2 N at 2.00 Å (110° apart) and 2 Cl at 2.25 Å [ZnN₂Cl₂ tetrahedron, angles 104 to 115°]", "C1 and C2": "1 H at 1.08 Å, 1 C at 1.36 Å and 1 N at 1.38 Å (C–C–N 106 to 109°)", "C3": "1 H at 1.08 Å and 2 N at 1.32 and 1.36 Å (N–C–N 110°)", "C4": "2 C at 1.39 Å and 1 N at 1.42 Å", "C5 and C6": "1 H at 1.08 Å and 2 C at 1.39 Å (C–C–C 119 to 120°)", "N1": "2 C at 1.32 and 1.38 Å (107° apart) and 1 Zn at 2.00 Å", "N2": "3 C (1 at 1.36, 1 at 1.38 and 1 at 1.42 Å)", "H1, H2, H3, H4 and H5": "1 C at 1.08 Å", "Cl": "1 Zn at 2.25 Å"}, "lowest_mixture_of_other_formulas": [{"formula": "C", "share_of_atoms": 0.397}, {"formula": "Zn(NH3)2Cl2", "space_group": "Ima2", "share_of_atoms": 0.19, "formation_energy_eV_per_atom": -0.771, "structure_is_by_analogy": true}, {"formula": "Zn2(NH3)2(NH2)3Cl", "space_group": "P2_12_12", "share_of_atoms": 0.172, "formation_energy_eV_per_atom": -0.512, "structure_is_from": "OQMD"}, {"formula": "NH4Cl", "space_group": "P-43m", "share_of_atoms": 0.155, "formation_energy_eV_per_atom": -0.706, "structure_is_from": "the Materials Project"}, {"formula": "C3H6N6", "space_group": "P2_1/c", "share_of_atoms": 0.086, "formation_energy_eV_per_atom": -0.23}], "energy_above_that_mixture_meV_per_atom": 210}, "measured": ["Measured at an unlisted temperature: a = 13.196 Å, b = 6.378 Å, c = 16.431 Å and β = 93.75° (Nan et al., Acta Crystallographica E, 2010; COD 2228337). The relaxed volume is 5.4% smaller. In the measured cell, the relaxed fractional coordinates put every atom but H within 0.08 Å of its measured place, and every H within 0.25 Å. A measured place of H is often rough, above all where it was found with X-rays, which hardly see H and put it too near the atom that it is bonded to."], "notes_on_the_results": {"notes": ["DFT reaches this structure both by itself and after a learned potential has taken the relaxation's first steps. No distortion of lower symmetry was looked for, except any that an order of spins or orbitals brings, so the crystal may be unstable against one.", "Its volume ends 5% smaller than in the measured structure from which it began. The calculation leaves out thermal and zero-point expansion.", "The strongest bonds, judged by their lengths, form chains, and the shortest contact between those is H–H at 2.34 Å. Between atoms other than H it is C–C at 3.11 Å.", "No moments survive from a start with parallel spins.", "The band gap is indirect, from the zone-boundary point k = (1, 0, 0) to Γ. The least direct gap lies at a point near k = (0.5, 0.2, 0). Here k is in the reciprocal axes of the conventional cell."]}, "run_times": {"relaxation_and_ground_state": ["The learned potential PET-MAD, first guess at the structure, which DFT may not use (58 atoms): 34 s on 4 vCPUs (AMD EPYC).", "r²SCAN+rVV10 single point, 2 runs (58 atoms, 16 k-points, spin-polarised): 18 s each on 16 vCPUs (AMD EPYC).", "r²SCAN+rVV10 relaxation, 4 runs (58 atoms): from 23 s (9 k-points, 11 steps) to 43 s (16 k-points, 13 steps) on 16 vCPUs (AMD EPYC), summing to 2.0 min.", "r²SCAN+rVV10 single point with band energies, 2 runs (58 atoms, 16 k-points): 17 s (bands at 34 k-points) and 20 s (bands at 38 k-points) on 16 vCPUs (AMD EPYC).", "Together these used 54 vCPU-minutes."]}}